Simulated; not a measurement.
{"formula": "LaGa4Al2", "space_group": "Immm", "property": "optical response and colour of a metal", "method": {"name": "r²SCAN", "program": "dft", "known_error": "In our tests on 21 metals, its reflectance near 633 nm missed the measured one by 4 percentage points in the median, but by 19 to 28 in copper, TiN and AuAl₂, and in an earlier test by 38 in VN."}, "notes": ["The spectrum is that of independent particles, without local fields or spin–orbit coupling. The free electrons' damping isn't calculated, but taken as 0.1 eV. The transitions between bands are smeared by 0.1 eV, and their lifetimes, which would smooth peaks and dips, are left out.", "A reflectance is a flat surface's at normal incidence, and the colour is that of its mirror reflection in daylight. They and ε are means over polarisations. The film is free-standing and has that mean ε, and the sunlight is AM1.5G. The sphere is far smaller than the wavelength, and a value for a range is a mean over photon energy. The dip is the lowest clear local minimum from 390 to 750 nm, and its place is only rough.", "r²SCAN misplaces the f levels of La, so the transitions from or to them are unreliable.", "The lowest plasmon is taken as the first energy at which ε₁ rises through zero with an ε₂ under 2, or under 5 if that zero is sharp. The strongest peak of energy loss can lie far higher. Over 8 eV ε₁ often grazes zero, so the plasmon can be many eV wide, and another zero could have counted. Its energy hasn't been tested against measurement."], "values": {"unscreened_plasma_energy_of_free_electrons_eV": 3.81, "least_unscreened_plasma_energy_over_polarisations_eV": 1.92, "polarisation_of_plasmon_and_onset": "along a", "lowest_plasmon_eV": 13.95, "interband_onset_eV": null, "reflectance_percent": {"450 nm": 59, "550 nm": 63, "633 nm": 63, "650 nm": 63}, "permittivity_at_633_nm": {"ε1": 0.7, "ε2": 35}, "dip_in_reflectance": {"wavelength_nm": 440, "reflectance_percent": 59}, "interband_ε2": {"0.5 eV": 24, "0.75 eV": 36, "1 eV": 42, "1.25 eV": 49, "1.5 eV": 34, "2 eV": 34, "3 eV": 23, "5 eV": 7.8}, "colour_CIELAB": {"L*": 83, "a*": -1, "b*": 3, "C*": 3}, "sunlight_absorbed_by_an_opaque_piece_percent": 38, "daylight_through_a_10_nm_film_percent": 13, "width_of_hyperbolic_range_eV": 0.1, "absorption_of_a_small_sphere_in_water_um2_per_um3": {"400 to 700 nm": 10, "700 to 1350 nm": 2.8}, "mean_interband_ε2_from_800_to_2500_nm": 39}, "structure": {"cell": {"a": 4.249, "b": 4.285, "c": 15.626}, "sites": [["La", "2a", 0, 0, 0], ["Ga", "4i", 0, 0, 0.4212], ["Ga", "4j", 0.5, 0, 0.3313], ["Al", "4j", 0.5, 0, 0.1726]], "relaxed_in": "r²SCAN", "starting_structure": "a calculated one from the Alexandria database"}, "ground_state": {"method": "r²SCAN", "program": "dft", "energy_above_hull_meV_per_atom": 27, "magnetic_order": "none"}, "notes_on_the_results": {"notes": ["The free electrons' plasma energy is 3.81 eV (4.5 along a, 4.4 along b and 1.9 along c). The plasmon is given for light polarised along a, where the crystal conducts best. That polarisation's ε₁ first rises through zero at 0.60 eV, but with an ε₂ of 44 that is too damped to count as a plasmon. The lowest zero that is sharp, or has little loss, is the plasmon at 13.95 eV.", "Up to 8 eV, the mean ε₂ of the transitions between bands has a local peak of 49 at 1.2 eV. For light polarised along a, the ε₂ of the transitions between bands is already over 1 at 0.3 eV, the lowest energy that is looked at, so no onset is given. A clear window, in which it stays under 1 just above the plasmon, is looked for only where the plasmon lies under 5 eV.", "At 633 nm, by axis, ε is −10 + 41i along a, −4.4 + 25i along b and 17 + 40i along c. Depending on the polarisation, it reflects 69% along a, 60% along b and 61% along c, a contrast of 8 points by the unrounded values.", "The absorption of a small sphere of it in water has no strong, clear peak between 0.5 and 5 eV, but rises to 47 μm² per μm³ by 5 eV. The sphere's plasmon needs ε₁ near −3.5 and a small ε₂.", "From 0.32 eV to 0.42 eV the crystal is hyperbolic: ε₁ is negative for one polarisation and positive for another, and in both larger in size than ε₂. The loss matters least at 0.34 eV, where ε is −103 + 70i along a, −89 + 71i along b and 20 + 13i along c. Its lower end is set by the positive ε₁, and just beyond it ε is 13 + 14i along c. Its upper end is set by the negative ε₁, and just beyond it ε is −47 + 49i along a."]}, "run_times": {"this_property": ["r²SCAN single point with independent-particle optics (7 atoms, 392 k-points, 196-point k-mesh for the optics, 89 bands, k·p interpolation between the k-points): 61 s on 4 vCPUs (AMD EPYC)."]}}